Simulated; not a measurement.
{"formula": "Hf3GeO8", "space_group": "I-42m", "property": "surface energy and band edges", "of": {"face": "(1 0 1)", "terminations": ["O, with Hf at 0.17 Å beneath it as cut", "O, with Hf at 0.24 Å beneath it as cut"]}, "method": {"name": "r²SCAN on a slab, with HSE06 for the band edges that are marked so", "program": "dft", "known_error": "In our tests on ten faces, ionisation energies were on average 0.4 eV off in HSE06 and 0.8 in r²SCAN, and up to 1.1 and 1.7 too low (MgO), and seven faces' affinities 0.3 and 0.4 eV off on average, and up to 0.9 and 1.2; the surface energy is untested."}, "notes": ["The band edges are the crystal's own, and leave out the face's states in the gap, which either side may hold.", "The cut breaks 24.3 Hf–O (2.03 to 2.45 Å) bonds per nm², for the two new faces together.", "The slab's two sides differ, so its energy and stress are their means, and any pair of numbers is in the order of the terminations.", "The slab is bare and stoichiometric. A learned potential (PET-OMat) chose its cut and starting positions, from which r²SCAN relaxed it, with its middle held. A reconstruction may have been missed.", "The values leave out spin–orbit coupling.", "The remaining notes are on the crystal's structure and ground state.", "The gap in r²SCAN is typically 20 to 30% too narrow, by our tests."], "structure": {"cell": {"a": 4.984, "c": 10.442}, "sites": [["Hf", "2a", 0, 0, 0], ["Hf", "4d", 0, 0.5, 0.25], ["Ge", "2b", 0, 0, 0.5], ["O", "8i", 0.1966, 0.1966, 0.1599], ["O", "8i", 0.2148, 0.2148, 0.4113]], "relaxed_in": "r²SCAN", "starting_structure": "a calculated one from the Materials Project", "slab": {"atoms": 60, "thickness_A": 22.5, "surface_cell": {"a": 4.98, "b": 6.3, "gamma": 113.3}}}, "values": {"mean_surface_energy_J_per_m2": 1.73, "ionisation_energy_eV": [6.9, 6.65], "electron_affinity_eV": [1.69, 1.44], "ionisation_energy_hse06_eV": [7.63, 7.36], "electron_affinity_hse06_eV": [1.25, 0.98], "filled_surface_states_above_valence_top_eV": 0.13, "empty_surface_states_below_conduction_bottom_eV": 0.84, "mean_tensile_surface_stress_averaged_over_directions_N_per_m": 1.9, "outer_atoms_move_out_from_slab_middle_A": [{"O": 0.18}, {"O": 0.08}]}, "ground_state": {"method": "r²SCAN", "program": "dft", "energy_above_hull_meV_per_atom": 12, "magnetic_order": "none"}, "run_times": {"this_property": ["The learned potential PET-OMat, first guess at the structure, which DFT may not use (12 atoms): 10 s on 4 vCPUs (AMD EPYC).", "The learned potential PET-OMat, screening and relaxations of candidate slabs, 3 runs (at most 128 atoms): from 2.0 min (1 face) to 9.1 min (12 faces) on 16 vCPUs, summing to 13 min.", "r²SCAN single point, 8 runs: from 11 s (12 atoms, 5×5×5 k-mesh) to 2.5 min (96 atoms, 6 k-points, cell with vacuum) on 4 vCPUs, summing to 5.3 min.", "r²SCAN single point, 7 runs (cell with vacuum): from 6 s (24 atoms, 25 k-points) to 2.0 min (144 atoms, 6 k-points) on 16 vCPUs (AMD EPYC), summing to 6.0 min.", "r²SCAN relaxation in a fixed cell (24 atoms, 16 k-points, cell with vacuum, 5 steps): 24 s on 4 vCPUs (AMD EPYC 9R14).", "r²SCAN relaxation in a fixed cell, 4 runs (cell with vacuum): from 19 s (36 atoms, 16 k-points, 5 steps) to 3.9 min (144 atoms, 6 k-points, 8 steps) on 16 vCPUs (AMD EPYC), summing to 6.8 min.", "r²SCAN relaxation in a fixed cell (36 atoms, 12 k-points, cell with vacuum, 6 steps): 5 s on one H100 GPU.", "r²SCAN single point with band energies, 3 runs (cell with vacuum): from 28 s (36 atoms, 25 k-points, bands at 24 k-points) to 4.1 min (144 atoms, 6 k-points, bands at 14 k-points) on 16 vCPUs (AMD EPYC), summing to 6.3 min.", "r²SCAN single point with band energies (12 atoms, 75 k-points, bands at 1 k-point): 7 s on 4 vCPUs (AMD EPYC).", "HSE06 single point with band energies (12 atoms, 75 k-points, bands at 6 k-points): 19 s on 16 vCPUs (AMD EPYC).", "HSE06 single point, 3 runs (cell with vacuum): from 1.7 min (24 atoms, 9 k-points) to 80 min (96 atoms, 2 k-points) on 16 vCPUs (AMD EPYC), summing to 88 min.", "Together these used 33 vCPU-hours and 5 s of an H100.", "These runs were for 3 cuts of its faces together."]}}